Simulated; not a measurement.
{"stack_from_the_bottom_up": "Ta-terminated rock-salt TaN(111) | NiSi(010)", "subject": "The electrical resistance and the adhesion of a clean, sharp join of two conductors, as at the floor of a via in a chip's wiring.", "series": ["Sharp joins of NiSi and rock-salt TaN (what changes is their faces or their orientation, and with those the strains of the match)", "Sharp joins with Ta-terminated rock-salt TaN(111) (what changes is the other conductor, and with it the match of the lattices)", "Sharp joins with NiSi(010) (what changes is the other conductor, and with it the match of the lattices)"], "method": {"structure": "Plane-wave PAW r²SCAN in our DFT code, at 0 K, with a smooth cutoff centred on 510 eV and no spin–orbit coupling. The slab has 166 atoms and 85 Å², with vacuum beyond it and a dipole correction. Its crystals share one plane lattice, at which each bulk was relaxed along the normal. Each lead's outer planes keep that bulk's spacing, and the upper ones move as one block. The rest was relaxed with 10 k-points in the plane and 0.2 eV of Gaussian smearing, without spin.", "search": "The learned potentials PET-MAD-XS and PET-MAD proposed forms, in 990 relaxations and short anneals. Those varied each crystal's translation and twin, and the number of each lead's atoms at its face (by whole formula units), which come from or go to its bulk. The first, independent searches ended 0.00 and 0.03 J/m² over PET-MAD's lowest, and others went on from their forms, so a lower one may well exist. r²SCAN relaxed 6 forms, and the lowest that kept both leads' crystals whole is given. The faces, their terminations and orientation, and the repeat were chosen, and not searched. The interfaces were kept sharp, so mixing and reaction weren't tried. A separate search, which let N move, follows the structure.", "resistance": "Landauer transmission at zero bias between two semi-infinite perfect crystals, from plane-wave PAW DFT in our DFT code, in r²SCAN, PBEsol, LAK (the meta-GGA of Lebeda, Aschebrock and Kümmel) and PBEsol+SOC (with spin–orbit coupling), all on one structure. The junction's potential comes from a slab of 328 atoms, with about 15 Å or more of each crystal, k-points that span 38 Å or more, a Gaussian smearing of 0.1 eV and no search for lower electronic states. Each crystal's potential comes from a bulk run of its own. The plane waves fade out smoothly around 510 eV in r²SCAN, 480 eV in PBEsol, 570 eV in LAK and 480 eV in PBEsol+SOC. The conductance per area, G, is averaged over the electrons' energies at 300 K, with the atoms at rest, and is summed over 56 inequivalent k-points in r²SCAN, on a fixed mesh of 18×6. With G₁ and G₂ the perfect crystals' ballistic conductances, the specific resistance is 1/G − (1/G₁ + 1/G₂)/2, a formula that takes the arriving electrons' directions to be randomised. 1 fΩ m² is 10⁻¹⁵ Ω m².", "adhesion": "The work of adhesion parts two materials. A bare lead is left with a perfect, pure face, for which any atoms come from or go to its bulk. Each half keeps the stack's plane lattice, and was shaken and relaxed by r²SCAN, with no search for reconstructions. The energies are single points with 22 k-points and 0.15 eV of smearing, extrapolated to none, each with a search for lower electronic states, which tries other magnetic orders in r²SCAN only. PBEsol and RPBE use r²SCAN's structures, scaled evenly to their own mean volume of the two leads."}, "checks_and_errors": {"resistance": "This method missed its lab check. On sharp joins of 27 pairs of elemental metals, the main method differed from the resistances measured in cold, mostly sputtered multilayers by a factor of 1.8 on average, with 16 too high, and several off by over threefold. A magnet counted by a quarter of the sum of its two spins' resistances. Without the 4 pairs that mix most in those samples the mean factor was 1.6. Where two pairs' measurements differ by over 75%, it ordered them rightly 83% of the time. Through a layer of h-BN it was many orders of magnitude under the one measurement, whose transferred sheet may not have been in clean contact. We found no usable measurement for a conducting liner, a residue or a compound's join. As a second code, SIESTA with TBtrans repeated 88 of our smaller junctions in PBEsol, on the same structures and by the same formula. Of those, 53 had a liner or residue, and 81 were drawn at random. It gave no result on 2 more. It hadn't finished 2 more. Our DFT code's whole resistance differed from SIESTA's by a median 1.9%, and by at most 17%.", "adhesion": "Works of adhesion missed our lab check, on 12 similar pairs, nearly all with Cu. Clean cells at 0 K differed from the measurements, most of which were made hot, by 99% of their size on average (10 too high).", "our_tests_of_these_stacks": "In 12 stacks, longer leads with refined k-points moved the resistance by under 4%, but by 9% through graphene. In eight, denser k-points moved the work by under 1%. Relaxing 4 Å more of each lead moved the work by up to 3%, and the resistance by up to 4% in six joins and by 5, 9 and 21% through three crystalline films. In 12 joins drawn at random, a search of twice the effort from another seed found a form over 0.01 J/m² lower once, by 0.02 J/m². Another orientation can change both values far more. ", "limits": "A real join is often rough, mixed or contaminated. A small repeat has no widely spaced misfit dislocations, and fixes the crystals' orientation and strain. Rock-salt TaN is an exception to that test of the relaxed depth. The given work keeps TaN's Ta face ideal, both in the stack and bare, though the bare face is only a local minimum. "}, "layers_in_r²SCAN": {"lower TaN": {"crystal": "rock salt", "surface_cells": 10, "principal_strains_in_the_plane_percent": [1.7, -0.7], "strain_along_the_normal_percent": -0.7}, "upper NiSi": {"crystal": "MnP type", "axes_of_its_indices_A": [5.1, 3.3, 5.6], "surface_cells": 3, "principal_strains_in_the_plane_percent": [0.7, -1.7], "strain_along_the_normal_percent": 0.6, "least_angle_between_its_closest_rows_of_metal_or_Si_atoms_and_those_of_the_crystal_below_deg": 7}, "atoms_added_to_the_lower_and_the_upper_lead's_perfect_face": [0, 2]}, "resistance": {"by_method": {"r²SCAN": {"conductance_per_fOhm_m2": 0.2823, "perfect_crystal's_ballistic_conductance_per_fOhm_m2": {"lower TaN": 1.68, "upper NiSi": 0.547}, "percent_of_channels_reflected": {"lower TaN": 83.2, "upper NiSi": 48.4}, "percent_that_must_reflect_for_want_of_a_channel_at_the_same_wavevector_of_this_cell": {"lower TaN": 67.0, "upper NiSi": 0.0}, "change_in_the_resistance_on_every_other_k_point_percent": 2.6}, "PBEsol": {"conductance_per_fOhm_m2": 0.2915, "perfect_crystal's_ballistic_conductance_per_fOhm_m2": {"lower TaN": 1.68, "upper NiSi": 0.558}, "percent_of_channels_reflected": {"lower TaN": 82.6, "upper NiSi": 47.8}, "percent_that_must_reflect_for_want_of_a_channel_at_the_same_wavevector_of_this_cell": {"lower TaN": 67.0, "upper NiSi": 0.0}, "change_in_the_resistance_on_every_other_k_point_percent": 1.9}, "LAK": {"conductance_per_fOhm_m2": 0.2757, "perfect_crystal's_ballistic_conductance_per_fOhm_m2": {"lower TaN": 1.67, "upper NiSi": 0.543}, "percent_of_channels_reflected": {"lower TaN": 83.5, "upper NiSi": 49.2}, "percent_that_must_reflect_for_want_of_a_channel_at_the_same_wavevector_of_this_cell": {"lower TaN": 67.0, "upper NiSi": 0.0}, "change_in_the_resistance_on_every_other_k_point_percent": 4.3}, "PBEsol+SOC": {"conductance_per_fOhm_m2": 0.2836, "perfect_crystal's_ballistic_conductance_per_fOhm_m2": {"lower TaN": 1.57, "upper NiSi": 0.554}, "percent_of_channels_reflected": {"lower TaN": 81.9, "upper NiSi": 48.8}, "percent_that_must_reflect_for_want_of_a_channel_at_the_same_wavevector_of_this_cell": {"lower TaN": 65.0, "upper NiSi": 0.0}, "change_in_the_resistance_on_every_other_k_point_percent": 2.0}}, "range_across_methods_as_percent_of_their_mean": 7.3, "what_it_adds_to_a_via_of_10_by_10_nm_in_r²SCAN_ohm": 23.3, "specific_resistance_if_the_join_scattered_every_electron_at_random_from_r²SCAN's_leads_fOhm_m2": 1.21, "from_a_separate_search_with_only_the_TaN's_outer_two_planes_free": {"form": "It's that search's lowest form with whole leads, and its interface may differ from the given form's.", "atoms_added_to_the_lower_and_the_upper_lead's_perfect_face": [0, 2], "doubts": ["Some of these results are doubtful; see the notes after them."], "notes_on_the_results": {"doubts": ["In r²SCAN, PBEsol, LAK and PBEsol+SOC: a crystal's potential in the slab strays from its bulk's by over 0.15 eV somewhere, so the slab may be too short."]}}}, "adhesion": {"lower TaN | upper NiSi": {"work_of_adhesion_J_m2": {"r²SCAN": 4.23, "PBEsol": 4.48, "RPBE": 3.61}, "work_functions_of_the_parted_faces_in_r²SCAN_eV": {"lower half": 4.84, "upper half": 4.86}}}, "other_low_forms": [{"r²SCAN_energy_over_the_given_form_J_m2": 0.03, "doubts": ["Some of these results are doubtful; see the notes after them."], "notes_on_the_results": {"doubts": ["In r²SCAN: a crystal's potential in the slab strays from its bulk's by over 0.15 eV somewhere, so the slab may be too short."]}}], "with_copper_for_comparison": {"Ta-terminated rock-salt TaN(111) | Cu(111)": {"work_of_adhesion_J_m2": {"r²SCAN": 3.99, "PBEsol": 4.25, "RPBE": 3.27}, "notes": ["These values are for the TaN's ideal Ta face. The lowest form that we found with N moved out from beneath such a face (2 N, where each plane has 9 sites) is 0.26 J/m² lower in r²SCAN (6% of that interface's work). Its resistance in fΩ m² is 1.72 in r²SCAN, 1.6 in PBEsol and 1.77 in LAK. Parting that form where it has such N takes 3.04 J/m² in r²SCAN, counted to bare TaN that keeps the moved N, and not to the ideal bare face, which mostly lies higher.", "It's that search's lowest form with whole leads, and its interface may differ from the given form's."]}, "Cu(111) | NiSi(010)": {"work_of_adhesion_J_m2": {"r²SCAN": 2.72, "PBEsol": 2.91, "RPBE": 2.0}}}, "bonds_and_charges_in_r²SCAN": {"lower TaN | upper NiSi": {"spacing_of_the_two_first_layers_A": 2.1, "their_ranges_of_heights_A": [0.27, 0.29], "pairs_of_the_two_materials": {"N-Si": {"shortest_A": 3.44}, "N-Ni": {"shortest_A": 3.32}, "Ta-Si": {"shortest_A": 2.56, "within_3.07_A": {"per_nm2": 22.5, "mean_A": 2.75}}, "Ta-Ni": {"shortest_A": 2.52, "within_3.3_A": {"per_nm2": 24.8, "mean_A": 2.8}}}, "atoms_at_the_interface": {"lower TaN": {"Ta": {"atoms": 10, "mean_bader_charge_e": 1.37}}, "upper NiSi": {"Ni": {"atoms": 7, "mean_bader_charge_e": -0.73}, "Si": {"atoms": 7, "mean_bader_charge_e": -0.02}}}}, "the leads' deeper relaxed planes": {"lower TaN": {"N": {"atoms": 20, "mean_bader_charge_e": -1.81}, "Ta": {"atoms": 20, "mean_bader_charge_e": 1.8}}, "upper NiSi": {"Ni": {"atoms": 18, "mean_bader_charge_e": -0.52}, "Si": {"atoms": 18, "mean_bader_charge_e": 0.55}}}, "net_bader_charge_e_per_nm2": {"lower TaN": 5.6, "upper NiSi": -5.6}}, "notes": ["These values are for the TaN's ideal Ta face. The lowest form that we found with N moved out from beneath such a face (2 N, where each plane has 10 sites) is 0.24 J/m² lower in r²SCAN (6% of that interface's work). Its resistance in fΩ m² is 2.81 in r²SCAN, 2.6 in PBEsol and 2.96 in LAK. Parting that form where it has such N takes 3.47 J/m² in r²SCAN, counted to bare TaN that keeps the moved N, and not to the ideal bare face, which mostly lies higher. Some atoms of a conductor's face have also moved by over 1 Å in it.", "In r²SCAN, PBEsol, LAK and PBEsol+SOC: a crystal's potential in the slab strays from its bulk's by over 0.15 eV somewhere, so the slab may be too short."], "structure": {"about": "The relaxed slab. Its first 30 atoms and its next 36 are perfect crystal, which the lower and the upper lead continue.", "cell_A": [[5.4775, 0.0, 0.0], [0.0, 15.4389, 0.0], [0.0, 0.0, 35.0]], "atoms_A": [["N", 2.645, 4.632, 9.019], ["N", 5.384, 6.176, 9.019], ["N", 2.645, 7.719, 9.019], ["N", 5.384, 9.263, 9.019], ["N", 2.645, 10.807, 9.019], ["N", 5.384, 12.351, 9.019], ["N", 2.645, 13.895, 9.019], ["N", 5.384, 0.0, 9.019], ["N", 2.645, 1.544, 9.019], ["N", 5.384, 3.088, 9.019], ["Ta", 1.716, 6.176, 7.76], ["Ta", 4.455, 7.719, 7.76], ["Ta", 1.716, 9.263, 7.76], ["Ta", 4.455, 10.807, 7.76], ["Ta", 1.716, 12.351, 7.76], ["Ta", 4.455, 13.895, 7.76], ["Ta", 1.716, 0.0, 7.76], ["Ta", 4.455, 1.544, 7.76], ["Ta", 1.716, 3.088, 7.76], ["Ta", 4.455, 4.632, 7.76], ["N", 3.526, 6.176, 6.5], ["N", 0.788, 7.719, 6.5], ["N", 3.526, 9.263, 6.5], ["N", 0.788, 10.807, 6.5], ["N", 3.526, 12.351, 6.5], ["N", 0.788, 13.895, 6.5], ["N", 3.526, 0.0, 6.5], ["N", 0.788, 1.544, 6.5], ["N", 3.526, 3.088, 6.5], ["N", 0.788, 4.632, 6.5], ["Ni", 4.312, 1.157, 24.436], ["Ni", 4.312, 6.303, 24.436], ["Ni", 4.312, 11.449, 24.436], ["Ni", 3.627, 14.023, 24.436], ["Ni", 3.627, 3.73, 24.436], ["Ni", 3.627, 8.876, 24.436], ["Si", 2.13, 0.281, 24.436], ["Si", 2.13, 5.428, 24.436], ["Si", 2.13, 10.574, 24.436], ["Si", 0.331, 13.147, 24.436], ["Si", 0.331, 2.854, 24.436], ["Si", 0.331, 8.001, 24.436], ["Ni", 1.573, 14.105, 26.118], ["Ni", 1.573, 3.812, 26.118], ["Ni", 1.573, 8.959, 26.118], ["Ni", 0.888, 11.532, 26.118], ["Ni", 0.888, 1.239, 26.118], ["Ni", 0.888, 6.385, 26.118], ["Si", 4.869, 14.98, 26.118], ["Si", 4.869, 4.688, 26.118], ["Si", 4.869, 9.834, 26.118], ["Si", 3.07, 12.407, 26.118], ["Si", 3.07, 2.115, 26.118], ["Si", 3.07, 7.261, 26.118], ["Ni", 4.312, 1.157, 27.8], ["Ni", 4.312, 6.303, 27.8], ["Ni", 4.312, 11.449, 27.8], ["Ni", 3.627, 14.023, 27.8], ["Ni", 3.627, 3.73, 27.8], ["Ni", 3.627, 8.876, 27.8], ["Si", 2.13, 0.281, 27.8], ["Si", 2.13, 5.428, 27.8], ["Si", 2.13, 10.574, 27.8], ["Si", 0.331, 13.147, 27.8], ["Si", 0.331, 2.854, 27.8], ["Si", 0.331, 8.001, 27.8], ["Ta", 4.192, 1.598, 15.306], ["Ta", 1.467, 3.125, 15.498], ["Ta", 4.133, 4.686, 15.399], ["Ta", 1.216, 6.196, 15.475], ["Ta", 4.13, 7.693, 15.372], ["Ta", 1.444, 9.206, 15.429], ["Ta", 4.15, 10.736, 15.339], ["Ta", 1.371, 12.25, 15.579], ["Ta", 4.236, 13.876, 15.367], ["Ta", 1.311, -0.006, 15.529], ["N", 0.707, 1.55, 14.107], ["N", 3.17, 3.133, 14.198], ["N", 0.657, 4.616, 14.076], ["N", 3.091, 6.189, 14.269], ["N", 0.628, 7.751, 14.028], ["N", 3.174, 9.222, 14.173], ["N", 0.659, 10.791, 14.085], ["N", 3.124, 12.338, 14.302], ["N", 0.693, 13.871, 14.121], ["N", 3.157, 15.419, 14.321], ["Ta", 5.058, 3.066, 13.013], ["Ta", 2.579, 4.663, 12.827], ["Ta", 4.991, 6.175, 12.935], ["Ta", 2.577, 7.691, 12.8], ["Ta", 5.019, 9.271, 12.941], ["Ta", 2.575, 10.812, 12.825], ["Ta", 5.028, 12.368, 13.004], ["Ta", 2.606, 13.892, 12.89], ["Ta", 5.032, -0.012, 12.963], ["Ta", 2.594, 1.511, 12.86], ["N", 1.477, 3.071, 11.794], ["N", 4.469, 4.595, 11.513], ["N", 1.425, 6.163, 11.773], ["N", 4.489, 7.728, 11.478], ["N", 1.459, 9.268, 11.76], ["N", 4.473, 10.831, 11.502], ["N", 1.457, 12.367, 11.812], ["N", 4.477, 13.893, 11.504], ["N", 1.459, 15.42, 11.795], ["N", 4.483, 1.55, 11.513], ["Ta", 0.911, 4.614, 10.329], ["Ta", 3.327, 6.182, 10.395], ["Ta", 0.918, 7.707, 10.322], ["Ta", 3.318, 9.266, 10.396], ["Ta", 0.916, 10.833, 10.332], ["Ta", 3.313, 12.356, 10.408], ["Ta", 0.913, 13.87, 10.336], ["Ta", 3.313, 0.01, 10.41], ["Ta", 0.92, 1.546, 10.336], ["Ta", 3.307, 3.078, 10.406], ["Ni", 4.674, 0.145, 17.483], ["Ni", 4.335, 6.349, 17.613], ["Ni", 0.25, 10.285, 17.368], ["Ni", 4.148, 12.206, 17.455], ["Ni", 3.607, 3.272, 17.657], ["Ni", 3.663, 8.864, 17.632], ["Si", 2.842, 14.166, 17.582], ["Si", 2.4, 5.187, 17.524], ["Si", 2.424, 10.717, 17.553], ["Si", 0.415, 13.628, 17.63], ["Si", 0.189, 2.222, 17.525], ["Si", 0.427, 7.952, 17.498], ["Ni", 1.574, 14.091, 19.547], ["Ni", 1.612, 3.826, 19.395], ["Ni", 1.593, 9.002, 19.247], ["Ni", 0.871, 11.612, 19.422], ["Ni", 0.991, 1.208, 19.395], ["Ni", 0.925, 6.362, 19.235], ["Si", 4.911, 15.034, 19.637], ["Si", 4.806, 4.64, 19.386], ["Si", 4.854, 9.875, 19.41], ["Si", 3.087, 12.419, 19.46], ["Si", 3.101, 2.153, 19.611], ["Si", 3.076, 7.262, 19.248], ["Ni", 4.349, 1.19, 21.197], ["Ni", 4.299, 6.308, 20.994], ["Ni", 4.283, 11.398, 21.127], ["Ni", 3.63, 13.983, 21.172], ["Ni", 3.638, 3.785, 21.145], ["Ni", 3.621, 8.851, 21.015], ["Si", 2.169, 0.27, 21.108], ["Si", 2.103, 5.466, 21.0], ["Si", 2.095, 10.549, 21.02], ["Si", 0.298, 13.097, 21.125], ["Si", 0.376, 2.863, 21.043], ["Si", 0.37, 7.979, 20.939], ["Ni", 1.585, 14.096, 22.774], ["Ni", 1.573, 3.855, 22.754], ["Ni", 1.561, 8.944, 22.712], ["Ni", 0.873, 11.496, 22.757], ["Ni", 0.895, 1.263, 22.772], ["Ni", 0.901, 6.416, 22.721], ["Si", 4.907, 14.971, 22.804], ["Si", 4.891, 4.731, 22.777], ["Si", 4.858, 9.781, 22.742], ["Si", 3.039, 12.365, 22.785], ["Si", 3.037, 2.14, 22.801], ["Si", 3.09, 7.258, 22.723], ["Ni", 0.295, 4.477, 17.387], ["Si", 2.511, 1.271, 17.44]]}, "forms_with_N_moved_into_an_interface": {"method": "A separate search moved N from the plane just beneath the Ta face into the interface, and left vacancies. An N counts as moved if it ends beyond the outer Ta plane's mean height. In 405 relaxations, the learned potentials PET-MAD-XS and PET-MAD varied how many moved, their places and the crystals' translation. r²SCAN relaxed their lowest form for 3 counts of moved N. N wasn't taken from deeper planes or dissolved in a neighbour, so a lower form may well exist, and no barrier was calculated. The single points, transmissions and partings are made as for the given form, and the last two only where this one is lower.", "r²SCAN_energy_over_the_lowest_ideal_form_on_the_relaxations'_k_points_J_m2": {"1 N": -0.02, "2 N": -0.23, "3 N": -0.14}, "the_lowest": {"form": "At lower TaN | upper NiSi, 2 N, for a plane's 10, lie 0.9 to 1.0 Å beyond the mean height of the TaN's outer Ta plane, and 1.7 to 1.8 Å from the nearest atom (Si) of the other material. Some atoms of a conductor's face have also moved by over 1 Å in it.", "single_point_energy_over_the_given_form_J_m2": {"r²SCAN": -0.24, "PBEsol": -0.15, "RPBE": -0.22}, "work_of_adhesion_with_the_moved_N_left_on_the_TaN_J_m2": {"lower TaN | upper NiSi": {"r²SCAN": 3.47, "PBEsol": 3.7, "RPBE": 2.85}}, "notes": ["Its work is counted to a bare face that keeps that N, whereas the given form's is counted to the ideal one. So it can be the smaller though this stack is lower, and a cut that takes the N from the TaN wasn't tried.", "The TaN's distortion and the other material's face can change too, so the changes in energy and resistance needn't be the moved N's alone.", "In r²SCAN, PBEsol and LAK: a crystal's potential in the slab strays from its bulk's by over 0.15 eV somewhere, so the slab may be too short."], "structure": {"about": "The relaxed slab. Its first 30 atoms and its next 36 are perfect crystal, which the lower and the upper lead continue.", "cell_A": [[5.4775, 0.0, 0.0], [0.0, 15.4389, 0.0], [0.0, 0.0, 35.0]], "atoms_A": [["N", 2.645, 4.632, 9.019], ["N", 5.384, 6.176, 9.019], ["N", 2.645, 7.719, 9.019], ["N", 5.384, 9.263, 9.019], ["N", 2.645, 10.807, 9.019], ["N", 5.384, 12.351, 9.019], ["N", 2.645, 13.895, 9.019], ["N", 5.384, 0.0, 9.019], ["N", 2.645, 1.544, 9.019], ["N", 5.384, 3.088, 9.019], ["Ta", 1.716, 6.176, 7.76], ["Ta", 4.455, 7.719, 7.76], ["Ta", 1.716, 9.263, 7.76], ["Ta", 4.455, 10.807, 7.76], ["Ta", 1.716, 12.351, 7.76], ["Ta", 4.455, 13.895, 7.76], ["Ta", 1.716, 0.0, 7.76], ["Ta", 4.455, 1.544, 7.76], ["Ta", 1.716, 3.088, 7.76], ["Ta", 4.455, 4.632, 7.76], ["N", 3.526, 6.176, 6.5], ["N", 0.788, 7.719, 6.5], ["N", 3.526, 9.263, 6.5], ["N", 0.788, 10.807, 6.5], ["N", 3.526, 12.351, 6.5], ["N", 0.788, 13.895, 6.5], ["N", 3.526, 0.0, 6.5], ["N", 0.788, 1.544, 6.5], ["N", 3.526, 3.088, 6.5], ["N", 0.788, 4.632, 6.5], ["Ni", 1.304, 5.723, 24.499], ["Ni", 1.304, 10.869, 24.499], ["Ni", 1.304, 0.577, 24.499], ["Ni", 0.619, 3.15, 24.499], ["Ni", 0.619, 8.296, 24.499], ["Ni", 0.619, 13.442, 24.499], ["Si", 4.599, 4.847, 24.499], ["Si", 4.599, 9.994, 24.499], ["Si", 4.599, 15.14, 24.499], ["Si", 2.801, 2.274, 24.499], ["Si", 2.801, 7.421, 24.499], ["Si", 2.801, 12.567, 24.499], ["Ni", 4.042, 3.232, 26.181], ["Ni", 4.042, 8.378, 26.181], ["Ni", 4.042, 13.525, 26.181], ["Ni", 3.357, 0.659, 26.181], ["Ni", 3.357, 5.805, 26.181], ["Ni", 3.357, 10.952, 26.181], ["Si", 1.861, 4.108, 26.181], ["Si", 1.861, 9.254, 26.181], ["Si", 1.861, 14.4, 26.181], ["Si", 0.062, 1.535, 26.181], ["Si", 0.062, 6.681, 26.181], ["Si", 0.062, 11.827, 26.181], ["Ni", 1.304, 5.723, 27.863], ["Ni", 1.304, 10.869, 27.863], ["Ni", 1.304, 0.577, 27.863], ["Ni", 0.619, 3.15, 27.863], ["Ni", 0.619, 8.296, 27.863], ["Ni", 0.619, 13.442, 27.863], ["Si", 4.599, 4.847, 27.863], ["Si", 4.599, 9.994, 27.863], ["Si", 4.599, 15.14, 27.863], ["Si", 2.801, 2.274, 27.863], ["Si", 2.801, 7.421, 27.863], ["Si", 2.801, 12.567, 27.863], ["Ta", 4.32, 1.455, 15.518], ["Ta", 1.56, 3.039, 15.508], ["Ta", 4.382, 4.673, 15.327], ["Ta", 1.698, 6.174, 15.349], ["Ta", 4.38, 7.749, 15.371], ["Ta", 1.553, 9.277, 15.359], ["Ta", 4.355, 10.824, 15.311], ["Ta", 1.632, 12.354, 15.337], ["Ta", 4.314, 13.896, 15.295], ["Ta", 1.48, 15.408, 15.377], ["N", 0.737, 1.599, 14.08], ["N", 3.373, 3.02, 14.327], ["N", 0.74, 4.579, 14.12], ["N", 3.54, 6.168, 16.413], ["N", 0.729, 7.705, 14.106], ["N", 3.432, 9.257, 14.111], ["N", 0.718, 10.828, 14.095], ["N", 3.513, 12.338, 16.287], ["N", 0.683, 13.904, 14.087], ["N", 3.301, 0.077, 14.17], ["Ta", 5.088, 3.067, 12.878], ["Ta", 2.622, 4.68, 12.99], ["Ta", 5.113, 6.162, 12.991], ["Ta", 2.657, 7.546, 13.003], ["Ta", 5.286, 9.25, 12.878], ["Ta", 2.622, 10.946, 12.965], ["Ta", 5.091, 12.364, 12.945], ["Ta", 2.602, 13.788, 12.968], ["Ta", 5.164, 0.062, 12.94], ["Ta", 2.676, 1.644, 12.819], ["N", 1.509, 3.134, 11.771], ["N", 4.493, 4.655, 11.51], ["N", 1.532, 6.175, 11.75], ["N", 4.408, 7.736, 11.569], ["N", 1.667, 9.242, 11.835], ["N", 4.427, 10.768, 11.556], ["N", 1.502, 12.355, 11.7], ["N", 4.439, 13.934, 11.561], ["N", 1.584, 0.007, 11.823], ["N", 4.475, 1.508, 11.444], ["Ta", 0.936, 4.644, 10.348], ["Ta", 3.336, 6.159, 10.38], ["Ta", 0.892, 7.768, 10.334], ["Ta", 3.272, 9.273, 10.379], ["Ta", 0.908, 10.734, 10.335], ["Ta", 3.34, 12.355, 10.376], ["Ta", 0.928, 13.97, 10.344], ["Ta", 3.3, 15.42, 10.375], ["Ta", 0.925, 1.526, 10.333], ["Ta", 3.344, 3.102, 10.397], ["Ni", 2.897, 4.414, 17.539], ["Ni", 1.18, 10.933, 17.63], ["Ni", 2.74, 15.059, 17.47], ["Ni", 0.837, 1.419, 17.43], ["Ni", 0.823, 7.612, 17.572], ["Ni", 0.736, 13.437, 17.663], ["Si", 4.988, 3.205, 17.454], ["Si", 5.062, 9.458, 17.45], ["Si", 4.922, 15.2, 17.637], ["Si", 2.92, 2.019, 17.684], ["Si", 2.948, 6.98, 17.864], ["Si", 2.797, 12.521, 17.841], ["Ni", 3.945, 3.234, 19.543], ["Ni", 4.163, 8.292, 19.39], ["Ni", 4.095, 13.599, 19.353], ["Ni", 3.326, 0.711, 19.632], ["Ni", 3.406, 5.835, 19.729], ["Ni", 3.311, 10.918, 19.402], ["Si", 1.813, 4.274, 19.588], ["Si", 1.697, 9.277, 19.306], ["Si", 1.843, 14.44, 19.49], ["Si", 0.019, 1.551, 19.531], ["Si", 0.099, 6.537, 19.528], ["Si", 0.01, 11.806, 19.312], ["Ni", 1.339, 5.776, 21.273], ["Ni", 1.258, 10.863, 21.083], ["Ni", 1.274, 0.54, 21.211], ["Ni", 0.611, 3.116, 21.145], ["Ni", 0.647, 8.32, 21.096], ["Ni", 0.619, 13.4, 21.094], ["Si", 4.67, 4.816, 21.217], ["Si", 4.571, 9.985, 21.056], ["Si", 4.611, 15.109, 21.153], ["Si", 2.753, 2.265, 21.192], ["Si", 2.822, 7.504, 21.126], ["Si", 2.82, 12.54, 21.045], ["Ni", 4.046, 3.225, 22.85], ["Ni", 4.04, 8.426, 22.824], ["Ni", 4.034, 13.5, 22.797], ["Ni", 3.346, 0.632, 22.824], ["Ni", 3.372, 5.834, 22.828], ["Ni", 3.361, 10.962, 22.784], ["Si", 1.876, 4.106, 22.837], ["Si", 1.843, 9.283, 22.805], ["Si", 1.852, 14.352, 22.81], ["Si", 0.037, 1.519, 22.846], ["Si", 0.044, 6.729, 22.849], ["Si", 0.068, 11.809, 22.795], ["Ni", 2.914, 9.186, 17.397], ["Si", 0.752, 5.243, 17.556]]}}}, "run_times": ["r²SCAN relaxation of a bulk crystal, in our DFT code, 2 runs (2 to 8 atoms): 6 to 35 s each on 8 vCPUs (AMD EPYC).", "r²SCAN relaxation of the bulk crystals on their common plane lattice, in our DFT code (2 atoms): 88 s on 16 vCPUs (Intel Xeon 6975P-C).", "search for the stack's forms with the learned potentials PET-MAD-XS and PET-MAD, 10 runs (166 atoms): 1,140 to 2,898 s each on 16 vCPUs (AMD EPYC).", "r²SCAN relaxation of the stack, in our DFT code, 12 runs (164 to 168 atoms): 399 to 2,412 s each on 32 vCPUs (AMD EPYC, AMD EPYC 9755, Intel Xeon).", "r²SCAN single point of a strained bulk crystal, in our DFT code (8 atoms): 83 s on 16 vCPUs (Intel Xeon 6975P-C).", "r²SCAN single point, in our DFT code, 7 runs (80 to 166 atoms): 53 to 106 s each on one H100.", "r²SCAN relaxation of one of the parted halves, in our DFT code, 2 runs (80 to 84 atoms): 442 to 444 s each on 16 vCPUs (Intel Xeon).", "r²SCAN single point, in our DFT code, in which at least one calculation stopped for want of memory, 2 runs: 397 to 433 s each on 16 vCPUs (AMD EPYC).", "PBEsol relaxation of a bulk crystal, in our DFT code, 2 runs (2 to 8 atoms): 12 to 32 s each on 16 vCPUs (AMD EPYC).", "PBEsol single point, in our DFT code, in which at least one calculation stopped for want of memory, 2 runs: 186 to 347 s each on 16 vCPUs (AMD EPYC, Intel Xeon).", "PBEsol single point, in our DFT code, 4 runs (80 to 166 atoms): 26 to 61 s each on one H100.", "RPBE relaxation of a bulk crystal, in our DFT code, 2 runs (2 to 8 atoms): 11 to 27 s each on 16 vCPUs (AMD EPYC).", "RPBE single point, in our DFT code, in which at least one calculation stopped for want of memory, 2 runs: 196 to 370 s each on 16 vCPUs (AMD EPYC, AMD EPYC 9755).", "RPBE single point, in our DFT code, 4 runs (80 to 166 atoms): 28 to 63 s each on one H100.", "r²SCAN single point, in our DFT code, 2 runs (84 atoms): 582 to 1,750 s each on 16 vCPUs (AMD EPYC, Intel Xeon).", "PBEsol single point, in our DFT code, 2 runs (84 atoms): 265 to 307 s each on 16 vCPUs (AMD EPYC).", "RPBE single point, in our DFT code, 2 runs (84 atoms): 350 to 675 s each on 16 vCPUs (AMD EPYC, Intel Xeon Platinum 8488C).", "PBEsol single point of a strained bulk crystal, in our DFT code (8 atoms): 74 s on 16 vCPUs (Intel Xeon).", "RPBE single point of a strained bulk crystal, in our DFT code (8 atoms): 42 s on 16 vCPUs (AMD EPYC).", "r²SCAN transmission in our DFT code, 5 runs (298 to 328 atoms): 152 to 228 s each on one H100.", "PBEsol transmission in our DFT code, 3 runs (298 to 328 atoms): 134 to 199 s each on one H100.", "LAK transmission in our DFT code, 3 runs (298 to 328 atoms): 210 to 268 s each on one H100.", "transmission in our DFT code, with no result as it ran out of memory, 2 runs: 154 to 231 s each on one H100.", "PBEsol+SOC transmission in our DFT code, in which at least one calculation stopped for want of memory, 2 runs: 3 to 5 s each on 32 vCPUs (AMD EPYC, Intel Xeon).", "PBEsol+SOC transmission in our DFT code, 2 runs (298 to 328 atoms): 1,236 to 1,476 s each on one H100.", "search for forms with N moved into an interface with the learned potentials PET-MAD-XS and PET-MAD (166 atoms): 1,061 s on 16 vCPUs (Intel Xeon).", "r²SCAN relaxation of the stack, in our DFT code, 3 runs (164 to 166 atoms): 36 to 48 s each on one H100.", "r²SCAN relaxation of one of the parted halves, in our DFT code, 2 runs (80 to 84 atoms): 18 to 26 s each on one H100."]}